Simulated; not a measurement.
{"formula": "AlN", "space_group": "F-43m", "property": "relaxed structure and ground state", "method": {"name": "RPBE", "program": "dft", "in_general": "The crystal is relaxed with density functional theory in a plane-wave PAW code, using RPBE, a GGA functional, with spin. DFT starts from a learned potential's guess (PET-MAD or PET-OMat) where that lies near the starting structure, and from the starting structure too where the guess goes far. A few collinear magnetic orders are tried wherever a moment survives, and the relaxation keeps the starting symmetry unless such an order lowers it. All this is at 0 K, for perfectly ordered crystals, without zero-point energy, spin–orbit coupling, a Hubbard U or long-range dispersion forces."}, "values": {"volume_Å3_per_atom": 10.87, "density_g_per_cm3": 3.13, "formation_energy_eV_per_atom": -1.194, "band_gap_eV": 3.34, "least_direct_gap_eV": 3.84, "magnetic_order": "none"}, "structure": {"cell": {"a": 4.43}, "sites": [["Al", "4a", 0, 0, 0], ["N", "4c", 0.25, 0.25, 0.25]], "relaxed_in": "RPBE", "starting_structure": "a calculated one from the Materials Cloud three-dimensional crystals database, as copied in the data set Massive Atomic Diversity", "before_relaxation": {"space_group": "F-43m", "cell": {"a": 4.378}, "sites": [["Al", "4a", 0, 0, 0], ["N", "4c", 0.25, 0.25, 0.25]]}}, "notes_on_the_results": {"notes": ["Relaxed AlN: space group F-43m, 2 atoms in the primitive cell, 10.87 Å³ per atom, 3.13 g/cm³", "Neighbours: Al has 4 N at 1.92 Å [AlN₄ tetrahedron]. N has 4 Al at 1.92 Å. The shortest Al–Al distance is 3.13 Å.", "Formation energy: −1.194 eV per atom, from fcc Al (space group Fm-3m) and N₂ molecules.", "Magnetism: no moments survive from a start with parallel spins.", "Band gap (RPBE): 3.34 eV, indirect, from Γ to X. The least direct gap is 3.84 eV, at Γ."]}, "run_times": {"this_calculation": ["RPBE single point, 2 runs (2 atoms): 1 s (12×12×12 k-mesh) and 2 s (432 k-points, spin-polarised) on 4 vCPUs (Intel Xeon).", "RPBE relaxation (2 atoms, 432 k-points, 5 steps): 3 s on 4 vCPUs (AMD EPYC).", "RPBE single point with band energies, 3 runs (2 atoms, 432 k-points): from 1 s (bands at 18 k-points) to 2 s (bands at 96 k-points) on 4 vCPUs, summing to 4 s.", "Together these used 40 vCPU-seconds."]}}